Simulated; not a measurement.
{"formula": "Li3Y3ZrSe8", "space_group": "R-3m", "property": "relaxed structure and formation energy", "method": {"name": "r²SCAN", "program": "dft", "known_error": "On compounds other than oxides and halides in our tests, it missed measured formation enthalpies by 0.06 eV per atom and volumes by 1.6% on average. Its competing phases and elements may have used any of our builds. Put on one zero, their energies agreed within 0.13 meV per atom in nine of ten, but about one magnetic run in fifty ended in another state."}, "notes": ["A learned potential took the relaxation's first steps, and DFT finished it. No distortion of lower symmetry was looked for, except any that an order of spins or orbitals brings, so the crystal may be unstable against one.", "The hull is built from a list of measured and predicted phases of these elements, in the same method. Most of those were relaxed by a learned potential and then loosely by DFT, which in a few left the potential's cell as it was.", "In our tests the cohesive energies of 22 transition metals missed by 0.4 eV per atom on average, and a compound carries its elements' errors in proportion.", "A label such as Se1 counts that element's sites, in the structure's order.", "Our list of phases has no other structure of this formula, so none was compared.", "The gap in r²SCAN is typically 20 to 30% too narrow, by our tests."], "structure": {"cell": {"a": 8.056, "c": 19.443}, "sites": [["Li", "9d", 0.5, 0, 0.5], ["Y", "9e", 0.5, 0, 0], ["Zr", "3a", 0, 0, 0], ["Se", "6c", 0, 0, 0.249], ["Se", "18h", 0.1589, 0.8411, 0.0811]], "relaxed_in": "r²SCAN", "before_relaxation": {"source": "a calculated one from the Alexandria database", "space_group": "R-3m", "cell": {"a": 8.073, "c": 19.505}, "sites": [["Li", "9d", 0.5, 0, 0.5], ["Y", "9e", 0.5, 0, 0], ["Zr", "3a", 0, 0, 0], ["Se", "6c", 0, 0, 0.2483], ["Se", "18h", 0.1591, 0.8409, 0.0817]]}}, "values": {"formation_energy_eV_per_atom": -1.881, "energy_above_hull_meV_per_atom": 4, "cohesive_energy_eV_per_atom": 4.75, "band_gap_eV": 1.56, "gap_is_direct": false, "least_direct_gap_eV": 1.57, "density_g_per_cm3": 4.61, "volume_Å3_per_atom": 24.29, "magnetic_order": "none", "dimensions_of_bonding": 3, "is_polar": false, "nearest_neighbours_Å": {"Zr–Se": 2.72, "Li–Se": 2.82, "Y–Se": 2.85}, "neighbours": {"Li": "6 Se at 2.82 Å [LiSe₆ octahedron, angles 86 to 94°]", "Y": "6 Se (2 at 2.85 and 4 at 2.86 Å) [YSe₆ octahedron, angles 85 to 95°]", "Zr": "6 Se at 2.72 Å [ZrSe₆ octahedron]", "Se1": "3 Li at 2.82 Å and 3 Y at 2.85 Å", "Se2": "1 Zr at 2.72 Å, 2 Li at 2.82 Å and 2 Y at 2.86 Å"}, "shortest_distances_of_other_pairs_Å": {"Li–Y": 3.99, "Li–Zr": 3.99}, "lowest_mixture_of_other_formulas": [{"formula": "LiYSe2", "space_group": "R-3m", "share_of_atoms": 0.8, "formation_energy_eV_per_atom": -1.961, "structure_is_from": "the Materials Project"}, {"formula": "ZrSe2", "space_group": "P-3m1", "share_of_atoms": 0.2, "formation_energy_eV_per_atom": -1.577, "structure_is_from": "the Materials Project"}], "energy_above_that_mixture_meV_per_atom": 4}, "notes_on_the_results": {"notes": ["Through its 6 Se, Li shares edges with 4 Li, 4 Y and 2 Zr, and corners with 6 Y. Through its 6 Se, Y shares edges with 4 Li, 4 Y and 2 Zr, and corners with 6 Li. Through its 6 Se, Zr shares edges with 6 Li and 6 Y.", "The formation energy is relative to bcc Li, hcp Y (ferromagnetic in r²SCAN, unlike the real metal; the moments lower that metal by about 40 meV per Y atom), ω-Zr (lower in r²SCAN than its usual form) and trigonal Se.", "No moments survive from a start with parallel spins.", "The band gap is indirect, from a point near k = (0.09, 0.07, 0) to Γ. At their nearest, the two edges' k-points lie 0.13 Å⁻¹ apart. The least direct gap lies at Γ. Here k is in the reciprocal axes of the conventional cell."]}, "run_times": {"relaxation_and_ground_state": ["The learned potential PET-MAD, first guess at the structure, which DFT may not use (15 atoms): 16 s on 4 vCPUs (Intel Xeon).", "r²SCAN single point, 2 runs (15 atoms): 19 s (3×3×3 k-mesh, spin-polarised) and 33 s (5×5×5 k-mesh) on 4 vCPUs (Intel Xeon).", "r²SCAN relaxation (15 atoms, 3×3×3 k-mesh, 5 steps): 20 s on 4 vCPUs (Intel Xeon).", "r²SCAN single point with band energies (15 atoms, 3×3×3 k-mesh, bands at 42 k-points): 7 s on 16 vCPUs (AMD EPYC).", "r²SCAN single point with band energies, 3 runs (15 atoms, 3×3×3 k-mesh): from 7 s (bands at 3 k-points) to 20 s (bands at 15 k-points) on 4 vCPUs (Intel Xeon), summing to 39 s.", "Together these used 10 vCPU-minutes."]}}